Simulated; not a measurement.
{"formula": "C8H8CuN6O4", "space_group": "P2_1/c", "property": "relaxed structure and formation energy", "method": {"name": "r²SCAN+rVV10", "program": "dft", "known_error": "On molecular and organic crystals with hydrogen in our tests, none with a Hubbard U, it put 14 formation energies 0.1 eV per atom below their measured enthalpies, and made volumes 5% too small, on average. Its competing phases and elements may have used one too. Put on one zero, their energies agreed within 0.13 meV per atom in nine of ten, but about one magnetic run in fifty ended in another state."}, "notes": ["The hull is built from a list of measured and predicted phases of these elements, in the same method. Most of those were relaxed by a learned potential and then loosely by DFT, which in a few left the potential's cell as it was.", "In our tests the cohesive energies of 22 transition metals missed by 0.4 eV per atom on average, and a compound carries its elements' errors in proportion.", "The formation energy leaves out zero-point energy, which matters with so much hydrogen, and in our tests those of compounds rich in N–H bonds lay 0.06 to 0.19 eV per atom below their measured enthalpies.", "An organic compound can lie far above the hull and still keep, since its bonds change only over high barriers.", "The groups are judged by their atoms' distances, and leave out bonds to metals.", "A label such as C1 counts that element's sites, in the structure's order.", "The formation energy is relative to fcc Cu, graphite, O₂ molecules, N₂ molecules and H₂ molecules.", "Our list of phases has no other structure of this formula, so none was compared.", "r²SCAN binds monovalent Cu in oxides too weakly against divalent Cu and the metal, by about 0.1 eV for each Cu atom in our test against measurement. So it makes Cu₂O unstable against CuO and Cu, though the real one is stable.", "Without a U, the gap in r²SCAN+rVV10 of a compound with moments on an open d shell can be several times too narrow.", "r²SCAN+rVV10 can choose the wrong magnetic order, or give one to a crystal that really has none."], "caution": "Some of these results are doubtful; see the notes after them.", "values": {"formation_energy_eV_per_atom": -0.092, "energy_above_hull_meV_per_atom": 421, "cohesive_energy_eV_per_atom": 4.71, "band_gap_eV": 1.03, "gap_is_direct": false, "least_direct_gap_eV": 1.08, "density_g_per_cm3": 1.98, "volume_Å3_per_atom": 9.82, "magnetic_order": "ferromagnetic", "kind_of_order_is_decided_in_this_method": false, "net_moment_μB_per_formula_unit": 1.0, "covalent_groups_of_non_metals_per_formula_unit": {"C4H4N3O2": 2}, "dimensions_of_bonding": 2, "is_polar": false, "nearest_neighbours_Å": {"N–H": 1.02, "C–H": 1.08, "C–N": 1.16, "O–N": 1.24, "C–O": 1.33, "Cu–N": 1.95}, "neighbours": {"Cu": "4 N (2 at 1.95 and 2 at 2.01 Å) and 2 O at 2.44 Å [CuN₄O₂ octahedron, uneven bonds, angles 82 to 98°; 2 more O at 2.92 Å]", "C1": "1 N at 1.34 Å and 2 C at 1.40 and 1.46 Å", "C2": "1 N at 1.16 Å and 1 C at 1.40 Å (N–C–C 177°)", "C3": "1 N at 1.28 Å, 1 O at 1.33 Å and 1 C at 1.46 Å", "C4": "3 H (1 at 1.08 and 2 at 1.09 Å) and 1 O at 1.44 Å", "O1": "1 N at 1.24 Å and 1 Cu at 2.44 Å (N–O–Cu 125°)", "O2": "2 C at 1.33 and 1.44 Å (117° apart)", "N1": "1 O at 1.24 Å, 1 C at 1.34 Å (O–N–C 123°) and 1 Cu at 2.01 Å", "N2": "1 H at 1.02 Å, 1 C at 1.28 Å and 1 Cu at 1.95 Å (C–N–Cu 113°)", "N3": "1 C at 1.16 Å", "H1": "1 N at 1.02 Å, facing 1 N at 2.14 Å (N–H···N 155°)", "H2, H3 and H4": "1 C at 1.08 to 1.09 Å"}, "shortest_distances_of_other_pairs_Å": {"Cu–C": 2.72}, "lowest_mixture_of_other_formulas": [{"formula": "NH4HCO3", "space_group": "Pccn", "share_of_atoms": 0.37, "formation_energy_eV_per_atom": -0.965, "structure_is_from": "the Materials Project"}, {"formula": "C", "share_of_atoms": 0.241}, {"formula": "NH4CH2O2N", "space_group": "Ibam", "share_of_atoms": 0.204, "formation_energy_eV_per_atom": -0.731, "structure_is_from": "the Materials Project"}, {"formula": "N2", "space_group": "P4_2/mnm", "share_of_atoms": 0.148, "formation_energy_eV_per_atom": -0.047, "structure_is_from": "the Materials Project"}, {"formula": "Cu", "share_of_atoms": 0.037}], "energy_above_that_mixture_meV_per_atom": 421}, "structure": {"cell": {"a": 11.605, "b": 6.434, "c": 7.395, "beta": 106.19}, "sites": [["Cu", "2a", 0, 0, 0], ["C", "4e", 0.17, 0.0381, 0.8003], ["C", "4e", 0.2283, 0.0453, 0.6579], ["C", "4e", 0.2332, 0.5144, 0.494], ["C", "4e", 0.4211, 0.5672, 0.7159], ["O", "4e", 0.0116, 0.6507, 0.8774], ["O", "4e", 0.351, 0.5345, 0.5242], ["N", "4e", 0.054, 0.0836, 0.7744], ["N", "4e", 0.1725, 0.5289, 0.6145], ["N", "4e", 0.2784, 0.0432, 0.5423], ["H", "4e", 0.2164, 0.5488, 0.7531], ["H", "4e", 0.3945, 0.7116, 0.7703], ["H", "4e", 0.4088, 0.0628, 0.3033], ["H", "4e", 0.4865, 0.0759, 0.7891]], "relaxed_in": "r²SCAN+rVV10", "before_relaxation": {"source": "a measured one from the Crystallography Open Database", "space_group": "P2_1/c", "cell": {"a": 11.629, "b": 6.779, "c": 7.387, "beta": 104.97}, "sites": [["Cu", "2a", 0, 0, 0], ["C", "4e", 0.1698, 0.0402, 0.7957], ["C", "4e", 0.2296, 0.0586, 0.6502], ["C", "4e", 0.2315, 0.5187, 0.4858], ["C", "4e", 0.4187, 0.5914, 0.6953], ["O", "4e", 0.0093, 0.6563, 0.8757], ["O", "4e", 0.348, 0.545, 0.5084], ["N", "4e", 0.0547, 0.084, 0.7745], ["N", "4e", 0.1708, 0.5349, 0.606], ["N", "4e", 0.2802, 0.0646, 0.5373], ["H", "4e", 0.199, 0.558, 0.705], ["H", "4e", 0.3914, 0.7163, 0.7364], ["H", "4e", 0.4102, 0.0142, 0.2815], ["H", "4e", 0.4974, 0.1034, 0.8056]]}}, "measured": ["Measured at an unlisted temperature: a = 11.629 Å, b = 6.779 Å, c = 7.387 Å and β = 104.97° (Chesman et al., Chemical Communications (Cambridge, United Kingdom), 2007; COD 7102108). The relaxed volume is 5.7% smaller. In the measured cell, the relaxed fractional coordinates put every atom but H within 0.23 Å of its measured place, and every H within 0.37 Å. A measured place of H is often rough, above all where it was found with X-rays, which hardly see H and put it too near the atom that it is bonded to."], "notes_on_the_results": {"notes": ["DFT reaches this structure both by itself and after a learned potential has taken the relaxation's first steps. No distortion of lower symmetry was looked for, except any that an order of spins or orbitals brings, so the crystal may be unstable against one.", "Another state ties with parallel spins, which are shown by convention.", "The lowest orders that were compared lie within 1 meV per magnetic atom of each other, so in this method the crystal would order only below about 10 K, if at all, unless other pairs of spins couple more strongly.", "Its volume ends 6% smaller than in the measured structure from which it began. The calculation leaves out thermal and zero-point expansion.", "The strongest bonds, judged by their lengths, form layers, and the shortest contact between those is H–H at 2.51 Å. Between atoms other than H it is C–N at 3.45 Å.", "The magnetic order is undecided, since the lowest states are too close to rank with confidence.", "The gap depends on the order: in r²SCAN+rVV10 and on the same k-points, another state, with opposed spins and no net moment, has a gap that is 0.10 eV wider.", "The band gap is indirect, from the zone-boundary point k = (0.5, 0.5, −0.5) to the zone-boundary point k = (0.5, 0, 0). Both edges of the gap belong to the majority spin. The least direct gap within one spin lies at the zone-boundary point k = (0.5, 0, 0). Here k is in the reciprocal axes of the conventional cell."]}, "run_times": {"relaxation_and_ground_state": ["The learned potential PET-MAD, first guess at the structure, which DFT may not use (54 atoms): 27 s on 4 vCPUs (AMD EPYC).", "r²SCAN+rVV10 single point, 19 runs: from 6 s (54 atoms, 12 k-points, light settings) to 28 s (108 atoms, 9 k-points, spin-polarised, light settings) on 16 vCPUs (AMD EPYC), summing to 4.1 min.", "r²SCAN+rVV10 relaxation, 7 runs (spin-polarised): from 16 s (54 atoms, 18 k-points, 2 steps) to 2.2 min (108 atoms, 48 k-points, 2 steps) on 16 vCPUs (AMD EPYC), summing to 7.5 min.", "r²SCAN+rVV10 single point with band energies, 2 runs (54 atoms, 96 k-points, spin-polarised): 42 s (bands at 21 k-points) and 45 s (bands at 38 k-points) on 16 vCPUs (AMD EPYC).", "Together these used 3.5 vCPU-hours."]}}